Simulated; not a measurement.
{"material": "amorphous SiO₂/largely crystalline HfO₂ with an oxide layer of 75% Sc and 25% C", "family": "dipole layers between amorphous silica and largely crystalline hafnia", "design": {"dopant": "Sc", "codopant": "C", "share": 25}, "added_cations_1e14_per_cm2": {"C": 1.81, "Sc": 5.44}, "method": "Learned potentials made this structure. NEP89 quenched the two films, and PET-MAD relaxed them, and then, with every mass set to 25 u, melted the middle of the stack at 5000 K, held it at 3200 K for 4.5 ps, cooled it to 1400 K in 9 ps and then to 100 K, and relaxed it. r²SCAN at 500 eV (PAW, Γ point, dipole correction) then relaxed it for up to 12 steps, towards 0.12 eV/Å. Atoms tagged 0 stayed where the potentials put them, and those tagged 2 moved as one body. The undoped stacks' and crystalline oxides' values were calculated beforehand in the DFT code, with the same PAW files. A threshold shift is the vacuum step of a blank, which is the same stack with a layer of HfO₂, less this stack's. In trials with C alone, no chain of bonds joined the silica to the hafnia in 12 of 16 cells. The shift of such a cell is that of two separate faces with the oxide between them, and not of a bonded gate stack. About half of the carbon was free CO₂.", "check_against_measurements": "This method missed its check: for six elements, differences between mean shifts were 0.32 V off, where 0.25 was allowed and predicting no change gives 0.44. That supports a large change's direction, and not its size. The other quantities are unchecked. No measured shift was compared for C. Measured with Sc alone, in other stacks: −0.05 V for a whole film of its oxide, with fixed charge taken out (Adachi et al., ECS Transactions 11(4), 157, 2007).", "limits": "There is no silicon channel, gate metal or fixed charge, and the layer was put at the interface by hand. The potentials have no explicit long-range electrostatics. PET-MAD's energies favour large dipoles more than r²SCAN's do, so it probably exaggerates differences between layers. The slab's free faces can set its gap. The melt's height is fixed by an assumed volume for each oxide, which the added thickness mostly repeats.", "note": "This is one small glass. Its step scatters from glass to glass by 0.6 to 1.2 V, depending on the layer, so only the mean of many is a prediction. A state's shares are as the DFT code divides it among the atoms, and another division would give other shares.", "zero_of_the_shifts": "The blank only adds HfO₂ to HfO₂, which should shift nothing, yet its vacuum step lies 0.26 ± 0.05 V from that of the stack with no layer, for an unknown cause. So the zero of these shifts is unsure by about that much, and those from the blank were mostly more negative than the measured ones. This layer's mean shift is negative from the blank and positive from the stack with no layer, so the calculation doesn't show which way it moves a threshold.", "threshold_shift_of_all_cells_V": {"mean": -0.112, "standard_error": 0.085, "cells": 128, "mean_from_the_stack_with_no_layer": 0.152}, "r2SCAN": {"vacuum_step_hafnia_less_silica_eV": -1.5, "slab_gap_eV": 4.252, "highest_filled_state_shares": {"O": 0.93, "Si": 0.01, "Hf": 0.03, "C": 0.0, "Sc": 0.02}, "lowest_empty_state_shares": {"O": 0.37, "Si": 0.0, "Hf": 0.54, "C": 0.0, "Sc": 0.09}, "threshold_shift_V": -0.276, "largest_force_left_eV_per_angstrom": 0.078, "dopants": {"C": {"effective_coordination_number": 2.49, "oxygen_bond_angstrom": 1.22, "share_of_its_oxygens_on_Si": 0.0, "share_of_its_oxygens_on_Hf": 0.6}, "Sc": {"effective_coordination_number": 5.21, "oxygen_bond_angstrom": 2.104, "share_of_its_oxygens_on_Si": 0.33, "share_of_its_oxygens_on_Hf": 0.71}}, "Si_O_Si_bridges": 41, "oxygens_on_one_Si": 14, "O_O_bonds": 0}, "structure_from_the_learned_potentials": {"cell_angstrom": [10.5, 10.5, 30.0], "elements": "O O Si O Si Si Si O O O O Si O O O O O O O Si O Si O Si O Si Si O O Si O Si O O O O O Si O O Si O Si Si O O Si O O O O Si Si O O O Si O Si O O O O O O O O Si O Si Si O O O O O Hf O O Hf Hf Hf O O Hf O O O O O Hf O O Hf Hf Hf Hf O O O O O Hf O Hf O O O Hf O O O O O O O Hf Hf Hf Hf Hf O Hf Hf O O O O O O Hf O O Hf O O O Hf O O Hf O O O O O C Sc C Sc O O O O O O O O O Sc Sc Sc Sc O O", "tags": "101011100100100101101010100100100100001110111010000001001110011101100010112121111111211222211212121111211221211222221111112121111111211112211111111111111111111111111", "positions_angstrom": [[9.394, 8.234, 15.273], [4.858, 1.587, 7.903], [5.145, 7.095, 9.673], [4.294, 5.002, 6.981], [0.22, 2.914, 11.954], [3.209, 2.769, 11.623], [2.658, 8.209, 15.0], [9.667, 4.363, 6.386], [8.791, 8.791, 8.529], [1.737, 3.59, 11.629], [9.619, 6.216, 8.049], [8.195, 3.984, 7.006], [4.747, 6.234, 10.956], [8.882, 0.385, 5.434], [7.023, 5.058, 6.65], [9.594, 3.497, 10.91], [2.601, 3.229, 6.17], [5.606, 5.62, 13.191], [7.373, 2.156, 10.499], [2.325, 1.642, 6.27], [9.833, 2.993, 18.978], [7.65, 1.052, 6.28], [5.959, 7.575, 15.008], [9.894, 7.629, 8.785], [5.57, 8.288, 12.605], [5.708, 5.776, 7.238], [1.197, 8.036, 6.51], [6.64, 3.352, 15.451], [0.794, 8.129, 8.107], [0.125, 5.529, 6.955], [5.915, 8.46, 10.056], [8.999, 10.402, 8.535], [2.305, 1.253, 7.874], [4.537, 3.762, 11.594], [0.942, 1.291, 5.528], [7.701, 0.554, 7.832], [5.988, 5.991, 8.826], [3.509, 1.893, 8.78], [6.286, 0.124, 11.639], [7.985, 8.642, 11.638], [5.567, 5.011, 11.64], [0.524, 9.231, 5.657], [6.438, 9.028, 11.49], [5.144, 7.17, 13.678], [10.263, 3.289, 13.496], [8.339, 3.732, 8.603], [7.518, 4.133, 16.588], [3.242, 3.494, 8.79], [4.696, 9.592, 7.346], [5.389, 7.23, 6.576], [7.774, 2.646, 6.227], [4.857, 0.524, 6.645], [4.173, 8.086, 7.254], [7.052, 4.659, 10.995], [3.883, 7.493, 8.748], [3.593, 0.827, 5.661], [8.092, 3.578, 10.227], [3.526, 7.368, 13.892], [9.462, 9.084, 11.145], [1.544, 5.079, 7.615], [6.196, 0.616, 5.747], [8.638, 1.149, 12.687], [3.423, 1.662, 10.405], [10.068, 7.742, 10.388], [0.556, 6.672, 5.889], [9.346, 10.453, 10.158], [4.601, 1.132, 15.191], [10.387, 0.167, 6.014], [2.803, 8.039, 6.393], [2.924, 4.26, 7.385], [7.23, 1.41, 11.942], [10.269, 0.291, 7.625], [5.068, 2.796, 21.436], [8.562, 0.936, 21.679], [6.109, 4.498, 22.742], [4.92, 0.401, 17.194], [1.834, 6.244, 23.719], [5.107, 8.394, 18.287], [1.218, 4.209, 16.033], [8.758, 4.633, 19.67], [5.733, 10.095, 19.055], [3.007, 4.562, 17.027], [4.57, 1.187, 19.635], [9.728, 6.217, 18.976], [9.519, 0.995, 23.497], [7.337, 2.646, 20.166], [7.363, 0.69, 18.29], [6.107, 0.997, 22.749], [8.305, 2.745, 23.843], [3.164, 7.996, 23.68], [6.997, 6.25, 22.124], [1.936, 7.264, 16.075], [4.454, 6.219, 17.097], [1.834, 9.741, 23.722], [3.979, 7.957, 21.748], [6.998, 2.746, 22.124], [1.508, 2.964, 20.012], [8.303, 6.239, 23.839], [1.743, 9.531, 14.561], [0.311, 7.985, 20.471], [2.879, 8.07, 19.923], [9.718, 9.746, 19.309], [9.521, 4.496, 23.484], [9.213, 0.587, 15.041], [0.225, 0.248, 13.696], [3.16, 0.993, 23.67], [0.082, 2.737, 22.78], [8.508, 7.975, 21.762], [6.997, 9.747, 22.127], [8.492, 4.471, 21.716], [2.574, 6.217, 21.832], [8.303, 9.741, 23.85], [0.082, 6.243, 22.783], [0.081, 9.741, 22.792], [6.107, 7.997, 22.751], [0.794, 4.49, 24.556], [4.114, 4.577, 21.87], [4.136, 1.005, 21.869], [8.828, 7.933, 19.689], [5.3, 3.056, 19.164], [3.133, 7.738, 17.795], [9.823, 0.915, 17.539], [9.519, 7.996, 23.492], [8.415, 10.276, 16.787], [3.162, 4.497, 23.668], [2.079, 9.724, 18.043], [0.705, 1.118, 20.22], [2.53, 9.898, 21.761], [7.5, 5.736, 16.408], [8.948, 3.421, 16.192], [6.244, 7.171, 16.87], [5.008, 9.719, 21.167], [0.794, 0.996, 24.566], [9.035, 1.185, 19.543], [7.161, 3.998, 18.192], [4.525, 3.288, 17.439], [1.944, 2.931, 18.095], [1.833, 2.742, 23.717], [0.793, 7.99, 24.564], [7.457, 6.259, 20.122], [1.282, 9.653, 19.934], [5.024, 6.287, 21.299], [0.512, 4.54, 20.561], [2.598, 2.635, 21.8], [7.276, 9.438, 20.165], [0.715, 1.372, 12.133], [5.426, 0.628, 16.043], [8.343, 2.418, 14.34], [9.704, 7.246, 14.733], [4.972, 3.015, 14.262], [1.378, 1.563, 15.376], [10.329, 9.276, 12.477], [7.804, 8.461, 17.61], [6.59, 2.428, 13.062], [3.305, 2.254, 13.154], [3.665, 4.112, 19.886], [2.183, 6.002, 18.342], [9.996, 6.288, 14.173], [3.691, 8.989, 16.021], [2.701, 0.241, 16.31], [1.27, 6.308, 20.073], [0.21, 2.699, 16.964], [1.786, 3.338, 14.377], [3.548, 4.156, 15.042], [6.632, 0.355, 15.728]]}, "structure_after_r2SCAN": {"cell_angstrom": [10.5, 10.5, 30.0], "elements": "O O Si O Si Si Si O O O O Si O O O O O O O Si O Si O Si O Si Si O O Si O Si O O O O O Si O O Si O Si Si O O Si O O O O Si Si O O O Si O Si O O O O O O O O Si O Si Si O O O O O Hf O O Hf Hf Hf O O Hf O O O O O Hf O O Hf Hf Hf Hf O O O O O Hf O Hf O O O Hf O O O O O O O Hf Hf Hf Hf Hf O Hf Hf O O O O O O Hf O O Hf O O O Hf O O Hf O O O O O C Sc C Sc O O O O O O O O O Sc Sc Sc Sc O O", "tags": "101011100100100101101010100100100100001110111010000001001110011101100010112121111111211222211212121111211221211222221111112121111111211112211111111111111111111111111", "positions_angstrom": [[9.732, 8.179, 15.467], [4.858, 1.587, 7.903], [5.13, 7.063, 9.683], [4.294, 5.002, 6.981], [0.231, 2.773, 11.932], [3.243, 2.685, 11.605], [2.775, 7.974, 14.927], [9.667, 4.363, 6.386], [8.791, 8.791, 8.529], [1.759, 3.484, 11.686], [9.619, 6.216, 8.049], [8.195, 3.984, 7.006], [4.746, 6.173, 10.951], [8.882, 0.385, 5.434], [7.023, 5.058, 6.65], [9.604, 3.387, 10.904], [2.601, 3.229, 6.17], [5.712, 5.505, 13.127], [7.361, 2.089, 10.412], [2.325, 1.642, 6.27], [10.01, 2.618, 18.847], [7.65, 1.052, 6.28], [6.099, 7.352, 14.98], [9.894, 7.629, 8.785], [5.66, 8.217, 12.636], [5.708, 5.776, 7.238], [1.197, 8.036, 6.51], [6.752, 3.142, 15.375], [0.794, 8.129, 8.107], [0.125, 5.529, 6.955], [5.928, 8.402, 10.07], [8.999, 10.402, 8.535], [2.305, 1.253, 7.874], [4.534, 3.7, 11.506], [0.942, 1.291, 5.528], [7.701, 0.554, 7.832], [5.988, 5.991, 8.826], [3.509, 1.893, 8.78], [6.236, 0.066, 11.576], [8.023, 8.651, 11.639], [5.582, 4.926, 11.589], [0.524, 9.231, 5.657], [6.467, 8.977, 11.487], [5.267, 7.027, 13.637], [10.295, 3.087, 13.49], [8.339, 3.732, 8.603], [7.668, 3.855, 16.511], [3.242, 3.494, 8.79], [4.696, 9.592, 7.346], [5.389, 7.23, 6.576], [7.774, 2.646, 6.227], [4.857, 0.524, 6.645], [4.173, 8.086, 7.254], [7.066, 4.587, 10.948], [3.883, 7.493, 8.748], [3.593, 0.827, 5.661], [8.103, 3.51, 10.206], [3.645, 7.157, 13.821], [9.503, 9.071, 11.144], [1.544, 5.079, 7.615], [6.196, 0.616, 5.747], [8.611, 1.05, 12.567], [3.421, 1.597, 10.379], [10.075, 7.72, 10.379], [0.556, 6.672, 5.889], [9.39, 10.436, 10.148], [4.728, 0.831, 15.109], [10.387, 0.167, 6.014], [2.803, 8.039, 6.393], [2.924, 4.26, 7.385], [7.201, 1.338, 11.848], [10.269, 0.291, 7.625], [5.257, 2.415, 21.282], [8.754, 0.548, 21.536], [6.298, 4.111, 22.593], [5.166, 0.016, 17.056], [2.023, 5.857, 23.57], [5.236, 8.022, 18.215], [1.34, 3.926, 16.008], [8.95, 4.272, 19.532], [5.948, 9.714, 18.902], [3.162, 4.199, 16.978], [4.774, 0.792, 19.496], [9.91, 5.853, 18.84], [9.708, 0.609, 23.348], [7.527, 2.241, 20.025], [7.564, 0.344, 18.148], [6.296, 0.611, 22.601], [8.494, 2.358, 23.695], [3.352, 7.609, 23.532], [7.186, 5.863, 21.975], [2.022, 7.029, 15.979], [4.59, 5.872, 16.997], [2.023, 9.355, 23.574], [4.171, 7.568, 21.602], [7.186, 2.36, 21.976], [1.675, 2.575, 19.874], [8.492, 5.853, 23.69], [1.908, 9.321, 14.504], [0.475, 7.608, 20.37], [3.024, 7.678, 19.807], [9.915, 9.368, 19.172], [9.71, 4.109, 23.335], [9.37, 0.389, 14.902], [0.441, 0.116, 13.67], [3.348, 0.607, 23.521], [0.271, 2.351, 22.632], [8.685, 7.599, 21.62], [7.186, 9.361, 21.978], [8.678, 4.089, 21.567], [2.768, 5.821, 21.692], [8.491, 9.355, 23.701], [0.27, 5.856, 22.634], [0.27, 9.355, 22.643], [6.295, 7.611, 22.602], [0.983, 4.104, 24.408], [4.299, 4.19, 21.72], [4.336, 0.62, 21.721], [9.019, 7.575, 19.554], [5.484, 2.666, 19.01], [3.269, 7.4, 17.688], [10.02, 0.531, 17.397], [9.708, 7.609, 23.344], [8.591, 9.967, 16.612], [3.35, 4.111, 23.52], [2.269, 9.412, 17.971], [0.869, 0.746, 20.109], [2.72, 9.518, 21.624], [7.698, 5.459, 16.369], [9.064, 3.095, 16.13], [6.378, 6.845, 16.81], [5.2, 9.329, 21.024], [0.982, 0.609, 24.417], [9.218, 0.805, 19.404], [7.293, 3.676, 18.103], [4.695, 2.881, 17.29], [2.12, 2.483, 17.954], [2.022, 2.356, 23.568], [0.982, 7.603, 24.415], [7.64, 5.894, 19.981], [1.448, 9.284, 19.833], [5.211, 5.899, 21.143], [0.686, 4.155, 20.424], [2.788, 2.258, 21.65], [7.485, 9.082, 20.028], [0.764, 1.241, 12.056], [5.615, 0.34, 15.909], [8.392, 2.181, 14.252], [9.923, 7.179, 14.883], [5.056, 2.758, 14.281], [1.54, 1.324, 15.256], [10.404, 9.181, 12.463], [7.889, 8.182, 17.5], [6.582, 2.347, 12.973], [3.395, 2.104, 13.101], [3.842, 3.729, 19.714], [2.324, 5.657, 18.219], [10.093, 6.221, 14.275], [3.827, 8.704, 15.958], [2.863, -0.029, 16.247], [1.443, 5.941, 19.967], [0.349, 2.356, 16.839], [1.876, 3.176, 14.289], [3.641, 3.942, 14.989], [6.829, 0.183, 15.547]]}, "run_times": ["melt and quench of 2 cells with the learned potential PET-MAD, 64 runs (165 atoms): 2,082 to 5,912 s each on 4 vCPUs (AMD EPYC, Intel Xeon).", "r²SCAN relaxation, 128 runs (165 atoms): 123 to 1,053 s each on 16 vCPUs (AMD EPYC, Intel Xeon).", "HSE06 single point, 4 runs (165 atoms): 531 to 640 s each on 16 vCPUs (AMD EPYC, Intel Xeon)."]}